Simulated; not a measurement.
{"formula": "Cr3Fe4", "space_group": "I4/mmm", "property": "orbital make-up of the electronic states", "method": {"name": "r²SCAN, with Löwdin's projections of the states", "program": "our DFT code", "known_error": "In our tests on 61 crystals, our DFT code and VASP agreed within 0.05 eV on a centre and 1 point on a share nine times in ten, but another choice of orbitals often changes a share by 10 to 60% of itself, and typically moves a centre by 0.1 eV, or by 0.3 for an early metal's d and 0.7 for a metal's p."}, "notes": ["Our DFT code projects the states on free atoms' orbitals, made orthogonal by Löwdin's method, and our own script averages over energy, so counts and shares are approximate.", "A shell's centre is the mean energy of the middle 80% of its filled states, over all its element's atoms, and its marks are the means around their 10% and 90% points. Its count includes its share of the bonds, so a formally empty shell has one too.", "Energies are from the Fermi level, and states are counted down to −12 eV, or −17 for Cr 3d. A shell may have gaps between its marks, so its centre is a mean and needn't be a level. Weight in a distant band can pull a mark far out, and the centre too.", "Densities of states are of both spins, and are converged to about 5%, except beside narrow peaks and in dips. Those at the Fermi level are averaged over about 0.1 eV, so beside a steep edge they take in its tail.", "The rest of the states lies in shells that aren't named, such as most elements' outer s, or in no orbital, as between the atoms. Most metals' empty p shells aren't projected on, so their neighbours' counts and shares take in part of that weight.", "The remaining notes are on the crystal's structure and ground state.", "r²SCAN puts the magnetic metals Cr, Fe and Co too low in energy beside many of their compounds, so one that has been made can seem unstable, most of all where that element is among its competing phases.", "r²SCAN can give a metal moments that are too large, or that the real one lacks, and can choose the wrong order."], "structure": {"cell": {"a": 2.919, "c": 20.065}, "sites": [["Cr", "2a", 0, 0, 0], ["Cr", "4e", 0, 0, 0.2864], ["Fe", "4e", 0, 0, 0.1392], ["Fe", "4e", 0, 0, 0.4284]], "relaxed_in": "r²SCAN", "starting_structure": "a calculated one from the Alexandria database"}, "values": {"filled_shells": {"Cr 3d": {"electrons_per_atom": 5.1, "centre_eV": -2.81, "lower_mark_eV": -4.5, "upper_mark_eV": -1.1}, "Fe 3d": {"electrons_per_atom": 6.7, "centre_eV": -3.07, "lower_mark_eV": -4.9, "upper_mark_eV": -1.2}}, "states_at_the_fermi_level_per_eV_per_atom": 1.0, "mean_states_per_eV_per_atom_in_ranges_from_the_fermi_level": {"−1.5 to 0 eV": 0.69, "−0.3 to 0 eV": 0.7, "0 to 0.3 eV": 0.89, "0 to 1.5 eV": 1.36}, "shares_at_the_fermi_level_percent": {"Fe 3d": 59, "Cr 3d": 34, "the rest": 7}, "states_at_the_fermi_level_per_eV_per_atom_of_its_element": {"Cr 3d": 0.8, "Fe 3d": 1.03}}, "ground_state": {"method": "r²SCAN", "program": "our DFT code", "energy_above_hull_meV_per_atom": 164, "magnetic_order": "antiferromagnetic"}, "notes_on_the_results": {"notes": ["Within 1.5 eV of the Fermi level the density of states, per eV and atom and averaged over about 0.1 eV, is highest (1.83) at the upper end of that range. Within 1.5 eV of the Fermi level it is lowest (0.44) at −0.50 eV."]}, "run_times": {"this_property": ["Our DFT code, r²SCAN single point with density of states (14 atoms, 432 k-points, 1,936-point k-mesh for the density of states, spin-polarised): 55 s on 16 vCPUs (AMD EPYC)."]}}